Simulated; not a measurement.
{"formula": "MgTi5Zn6", "space_group": "Immm", "property": "Bader charges", "method": {"name": "r²SCAN, with Bader's analysis of the density", "program": "our DFT code", "known_error": "In our tests on over 100 crystals, our DFT code's and VASP's mean charges of an element differed by 0.01 e in the median, and by about 0.3 e at most, in perchlorates, where our DFT code's match a calculation with all the electrons."}, "notes": ["Sites are numbered by element in the order of the structure's list, and are given only where an element's atoms differ by 0.05 e or more.", "A Bader charge is not an oxidation state: in a salt it's usually smaller, and in an alloy it also counts how the atoms share the space.", "Our own script averages the atoms' charges, and gives any maximum of the density on a bond between two like atoms of a non-metal or metalloid to those atoms.", "Electrons between the atoms, as in an electride, count as an atom's unless the density has a maximum there.", "The remaining notes are on the crystal's structure and ground state.", "r²SCAN can give a metal moments that are too large, or that the real one lacks, and can choose the wrong order."], "caution": "The crystal's structure or ground state is in some doubt; see the notes after the results.", "values": {"mean_charges_e": {"Mg": 1.54, "Ti": 0.99, "Zn": -1.08}, "charges_of_unlike_sites_e": {"Zn1": -1.17, "Zn2": -1.04}, "mean_basin_volumes_Å3": {"Mg": 5.8, "Ti": 12.5, "Zn": 19.8}}, "structure": {"cell": {"a": 4.027, "b": 7.626, "c": 12.185}, "sites": [["Mg", "2a", 0, 0, 0], ["Ti", "2d", 0.5, 0, 0.5], ["Ti", "4i", 0, 0, 0.3367], ["Ti", "4j", 0.5, 0, 0.175], ["Zn", "4h", 0, 0.253, 0.5], ["Zn", "8l", 0, 0.248, 0.1671]], "relaxed_in": "r²SCAN", "starting_structure": "a calculated one from the Alexandria database"}, "ground_state": {"method": "r²SCAN", "program": "our DFT code", "energy_above_hull_meV_per_atom": 36, "magnetic_order": "antiferromagnetic"}, "notes_on_the_results": {"notes": ["The remaining notes are on the crystal's structure and ground state.", "The crystal's relaxation moved far from the starting structure."]}, "run_times": {"this_property": ["Our DFT code, r²SCAN single point with Bader charges (24 atoms, 240 k-points, spin-polarised): 64 s on 16 vCPUs (AMD EPYC)."]}}